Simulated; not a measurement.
{"formula": "HfZrPd4Al2", "space_group": "P-6m2", "property": "relaxed structure and formation energy", "method": {"name": "r²SCAN", "program": "dft", "known_error": "On alloys and other crystals with few anions or none in our tests, it missed measured formation enthalpies by 0.05 eV per atom and volumes by 1.5% on average. Its competing phases and elements may have used any of our builds. Put on one zero, their energies agreed within 0.13 meV per atom in nine of ten, but about one magnetic run in fifty ended in another state."}, "notes": ["A learned potential took the relaxation's first steps, and DFT finished it. No distortion of lower symmetry was looked for, except any that an order of spins or orbitals brings, so the crystal may be unstable against one.", "The values with spin–orbit coupling rest on a further run, with no atom moved. All the others leave it out.", "The hull is built from a list of measured and predicted phases of these elements, in the same method. Most of those were relaxed by a learned potential and then loosely by DFT, which in a few left the potential's cell as it was.", "In our tests the cohesive energies of 22 transition metals missed by 0.4 eV per atom on average, and a compound carries its elements' errors in proportion.", "The states at the Fermi level are averaged over about 0.1 eV.", "A label such as Pd1 counts that element's sites, in the structure's order.", "Our list of phases has no other structure of this formula, so none was compared."], "structure": {"cell": {"a": 4.275, "c": 8.565}, "sites": [["Hf", "1a", 0, 0, 0], ["Zr", "1d", "1/3", "2/3", 0.5], ["Pd", "2g", 0, 0, 0.3344], ["Pd", "2h", "1/3", "2/3", 0.163], ["Al", "2i", "2/3", "1/3", 0.2486]], "relaxed_in": "r²SCAN", "before_relaxation": {"source": "a calculated one from the Open Quantum Materials Database", "space_group": "P-6m2", "cell": {"a": 4.293, "c": 8.599}, "sites": [["Hf", "1a", 0, 0, 0], ["Zr", "1d", "1/3", "2/3", 0.5], ["Pd", "2g", 0, 0, 0.3341], ["Pd", "2h", "1/3", "2/3", 0.1622], ["Al", "2i", "2/3", "1/3", 0.2498]]}}, "values": {"formation_energy_eV_per_atom": -0.848, "energy_above_hull_meV_per_atom": 0, "cohesive_energy_eV_per_atom": 5.3, "band_gap_eV": 0.0, "states_at_fermi_level_per_eV_per_atom": 0.63, "unenhanced_sommerfeld_coefficient_mJ_per_K2_per_mol_of_atoms": 1.49, "density_g_per_cm3": 9.18, "volume_Å3_per_atom": 16.95, "magnetic_order": "none", "formation_energy_with_spin_orbit_eV_per_atom": -0.848, "band_gap_with_spin_orbit_eV": 0.0, "states_at_fermi_level_with_spin_orbit_per_eV_per_atom": 0.63, "dimensions_of_bonding": 3, "is_polar": false, "nearest_neighbours_Å": {"Pd–Al": 2.57, "Hf–Pd": 2.84, "Zr–Pd": 2.85}, "neighbours": {"Hf": "8 Pd (6 at 2.84 and 2 at 2.86 Å) and 6 Al at 3.26 Å", "Zr": "8 Pd (6 at 2.85 and 2 at 2.89 Å) and 6 Al at 3.28 Å", "Pd1": "3 Al at 2.58 Å, 4 Pd (1 at 2.84 and 3 at 2.87 Å), 3 Zr at 2.85 Å and 1 Hf at 2.86 Å", "Pd2": "3 Al at 2.57 Å, 4 Pd (1 at 2.79 and 3 at 2.87 Å), 3 Hf at 2.84 Å and 1 Zr at 2.89 Å", "Al": "6 Pd (3 at 2.57 and 3 at 2.58 Å), 3 Hf at 3.26 Å and 3 Zr at 3.28 Å"}, "lowest_mixture_of_other_formulas": [{"formula": "ZrPdAl", "space_group": "P-62c", "share_of_atoms": 0.375, "formation_energy_eV_per_atom": -0.801, "structure_is_by_analogy": true}, {"formula": "HfPd3", "space_group": "P6_3/mmc", "share_of_atoms": 0.25, "formation_energy_eV_per_atom": -0.881, "structure_is_from": "the Materials Project"}, {"formula": "Pd2HfAl", "space_group": "Fm-3m", "share_of_atoms": 0.25, "formation_energy_eV_per_atom": -0.834, "structure_is_from": "the Materials Project"}, {"formula": "PdAl", "space_group": "P2_13", "share_of_atoms": 0.125, "formation_energy_eV_per_atom": -0.926, "structure_is_from": "the Materials Project"}], "energy_above_that_mixture_meV_per_atom": -3}, "notes_on_the_results": {"notes": ["The formation energy is relative to hcp Hf, ω-Zr (lower in r²SCAN than its usual form), fcc Pd (ferromagnetic in r²SCAN, unlike the real metal; the moments lower that metal by about 10 meV per Pd atom) and fcc Al.", "The relaxed crystal is itself among the listed phases, one from OQMD.", "No lower state came from starting with parallel or opposed spins."]}, "run_times": {"relaxation_and_ground_state": ["The learned potential PET-MAD, first guess at the structure, which DFT may not use (8 atoms): 15 s on 4 vCPUs (AMD EPYC).", "r²SCAN single point, 7 runs: from 9 s (8 atoms, 81 k-points, spin-polarised) to 25 s (16 atoms, 128 k-points, spin-polarised, light settings) on 4 vCPUs (AMD EPYC), summing to 1.8 min.", "r²SCAN single point, 2 runs (16 atoms, 128 k-points, spin-polarised, light settings): 17 s each on 16 vCPUs (AMD EPYC).", "r²SCAN relaxation (8 atoms, 405 k-points, 5 steps): 24 s on 4 vCPUs (AMD EPYC).", "r²SCAN relaxation (8 atoms, 864 k-points, 4 steps): 13 s on 16 vCPUs (AMD EPYC).", "r²SCAN single point with band energies (8 atoms, 405 k-points, bands at 147 k-points): 38 s on 4 vCPUs (AMD EPYC).", "r²SCAN single point with density of states (8 atoms, 196 k-points, 1,568-point k-mesh for the density of states): 23 s on 4 vCPUs (AMD EPYC).", "r²SCAN+SOC single point with density of states (8 atoms, 196 k-points, 1,568-point k-mesh for the density of states): 15 s on 16 vCPUs (AMD EPYC).", "Together these used 30 vCPU-minutes."]}}